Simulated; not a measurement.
{"formula": "Mn(C3H6O)2(SCN)2", "space_group": "P-1", "property": "band gap and magnetic moments under pressure", "method": {"name": "r²SCAN+rVV10, from cells of slightly less and more volume with the shape and atoms relaxed, at 0 K", "program": "dft", "known_error": "In our tests of r²SCAN on nine mostly stiff crystals without moments, the gap's dE/d ln V was on average 1.0 eV from the measured one and its dE/dP 7 meV per GPa, though a soft crystal's error per GPa can be many times that, and those tests say nothing of a magnet's slopes."}, "notes": ["Its molecules, chains or layers are only weakly bound to one another, so the modulus, and any slope per GPa, is rough.", "The remaining notes are on the crystal's structure and ground state.", "Without a U, the gap in r²SCAN+rVV10 of a compound with moments on an open d shell can be several times too narrow.", "r²SCAN+rVV10 can choose the wrong magnetic order, or give one to a crystal that really has none."], "caution": "Some of these results are doubtful; see the notes after them.", "values": {"gap_slope_with_pressure_meV_per_GPa": -23.4, "gap_slope_with_log_volume_eV": 0.3, "least_direct_gap_slope_with_log_volume_eV": 0.41, "log_moment_slope_with_log_volume": 0.01, "hydrostatic_bulk_modulus_GPa": 12.7}, "structure": {"cell": {"a": 5.701, "b": 7.503, "c": 7.723, "alpha": 107.84, "beta": 99.12, "gamma": 97.59}, "sites": [["N", "2i", 0.2403, 0.9005, 0.8344], ["H", "2i", 0.0312, 0.5597, 0.7482], ["H", "2i", 0.1521, 0.6224, 0.4452], ["H", "2i", 0.1506, 0.3553, 0.6426], ["H", "2i", 0.3997, 0.5383, 0.1669], ["H", "2i", 0.4045, 0.7196, 0.0586], ["H", "2i", 0.4777, 0.7798, 0.3048], ["Mn", "1a", 0, 0, 0], ["C", "2i", -0.012, 0.4047, 0.6787], ["C", "2i", 0.1051, 0.6831, 0.1906], ["C", "2i", 0.3616, 0.6794, 0.1754], ["C", "2i", 0.4131, 0.8619, 0.778], ["O", "2i", 0.0291, 0.2474, 0.901], ["S", "2i", 0.3487, 0.1939, 0.3001]], "relaxed_in": "r²SCAN+rVV10", "starting_structure": "a measured one from the Crystallography Open Database"}, "ground_state": {"method": "r²SCAN+rVV10", "program": "dft", "energy_above_hull_meV_per_atom": 195, "band_gap_eV": 2.43, "magnetic_order": "antiferromagnetic"}, "notes_on_the_results": {"notes": ["With 2% less and more volume (steps of 0.02 in ln V), and the shape and atoms relaxed, in the same magnetic order, the pressure changes by +0.27 and −0.23 GPa, which is a bulk modulus of 12.7 GPa. Each 1% of volume changes a by 0.17%, b by 0.42% and c by 0.37%, and the angles too.", "The r²SCAN+rVV10 gap changes by −6 meV when squeezed and by +6 meV when stretched, so dE/d ln V is 0.30 eV and dE/dP is −23.4 meV per GPa.", "The least direct gap changes by −8 meV when squeezed and by +8 meV when stretched, so its dE/d ln V is 0.41 eV and its dE/dP is −32.8 meV per GPa.", "The integral of the spin density's size, which is 0.18 μB per atom, changes by −0.02% when squeezed and by +0.02% when stretched, so d ln m/d ln V is 0.01.", "A slope of under 1 eV in the volume is within the method's error, so even its sign is unsure.", "The remaining notes are on the crystal's structure and ground state.", "Its volume ends 8% smaller than in the measured structure from which it began. The calculation leaves out thermal and zero-point expansion."]}, "run_times": {"this_property": ["r²SCAN+rVV10 relaxation in a fixed cell, 11 runs (54 atoms, 75 k-points, spin-polarised): from 28 s (2 steps) to 3.4 min (8 steps) on 16 vCPUs, summing to 16 min.", "r²SCAN+rVV10 single point with band energies, 3 runs (54 atoms, 75 k-points, bands at 62 k-points, spin-polarised): 55 to 99 s each on 16 vCPUs (Intel Xeon), summing to 3.9 min.", "Together these used 5.4 vCPU-hours."]}}